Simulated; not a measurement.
{"material": "amorphous SiO₂/largely crystalline HfO₂ with an oxide layer of 75% Mo and 25% Pa", "family": "dipole layers between amorphous silica and largely crystalline hafnia", "design": {"dopant": "Pa", "codopant": "Mo", "share": 75}, "added_cations_1e14_per_cm2": {"Mo": 5.44, "Pa": 1.81}, "method": "Learned potentials made this structure. NEP89 quenched the two films, and PET-MAD relaxed them, and then, with every mass set to 25 u, melted the middle of the stack at 5000 K, held it at 3200 K for 4.5 ps, cooled it to 1400 K in 9 ps and then to 100 K, and relaxed it. r²SCAN at 500 eV (PAW, Γ point, dipole correction) then relaxed it for up to 12 steps, towards 0.12 eV/Å. Atoms tagged 0 stayed where the potentials put them, and those tagged 2 moved as one body. The undoped stacks' and crystalline oxides' values were calculated beforehand in the DFT code, with the same PAW files. A threshold shift is the vacuum step of a blank, which is the same stack with a layer of HfO₂, less this stack's.", "check_against_measurements": "This method missed its check: for six elements, differences between mean shifts were 0.32 V off, where 0.25 was allowed and predicting no change gives 0.44. That supports a large change's direction, and not its size. The other quantities are unchecked. No measured shift was compared for Mo. No measured shift was compared for Pa.", "limits": "There is no silicon channel, gate metal or fixed charge, and the layer was put at the interface by hand. The potentials have no explicit long-range electrostatics. PET-MAD's energies favour large dipoles more than r²SCAN's do, so it probably exaggerates differences between layers. The slab's free faces can set its gap. The melt's height is fixed by an assumed volume for each oxide, which the added thickness mostly repeats.", "note": "This is one small glass. Its step scatters from glass to glass by 0.6 to 1.2 V, depending on the layer, so only the mean of many is a prediction. A state's shares are as the DFT code divides it among the atoms, and another division would give other shares.", "zero_of_the_shifts": "The blank only adds HfO₂ to HfO₂, which should shift nothing, yet its vacuum step lies 0.26 ± 0.05 V from that of the stack with no layer, for an unknown cause. So the zero of these shifts is unsure by about that much, and those from the blank were mostly more negative than the measured ones. This layer's mean shift is negative from the blank and positive from the stack with no layer, so the calculation doesn't show which way it moves a threshold.", "threshold_shift_of_all_cells_V": {"mean": -0.238, "standard_error": 0.08, "cells": 124, "mean_from_the_stack_with_no_layer": 0.026}, "r2SCAN": {"vacuum_step_hafnia_less_silica_eV": -0.76, "slab_gap_eV": 1.674, "highest_filled_state_shares": {"Si": 0.0, "O": 0.95, "Hf": 0.05, "Mo": 0.0, "Pa": 0.0}, "lowest_empty_state_shares": {"Si": 0.03, "O": 0.36, "Hf": 0.0, "Mo": 0.61, "Pa": 0.01}, "threshold_shift_V": -1.081, "largest_force_left_eV_per_angstrom": 0.095, "dopants": {"Mo": {"effective_coordination_number": 4.12, "oxygen_bond_angstrom": 1.794, "share_of_its_oxygens_on_Si": 0.24, "share_of_its_oxygens_on_Hf": 0.24}, "Pa": {"effective_coordination_number": 4.7, "oxygen_bond_angstrom": 2.144, "share_of_its_oxygens_on_Si": 0.2, "share_of_its_oxygens_on_Hf": 0.2}}, "Si_O_Si_bridges": 44, "oxygens_on_one_Si": 8, "O_O_bonds": 0}, "structure_from_the_learned_potentials": {"cell_angstrom": [10.5, 10.5, 31.0], "elements": "Si O O O O Si Si O O O Si O Si O O Si Si O Si Si O O O O O O O Si O O Si O O O O O O O Si O Si Si O O Si O Si O O O O Si O O O O Si O O O Si O O Si O O Si O O Si Si Si O O O O Hf O O Hf Hf O O O O O Hf O O O O O Hf O O O Hf O O O O O O Hf O O Hf Hf Hf O O O O O Hf O O Hf Hf Hf O O Hf O O Hf O O O O Hf Hf O O Hf O Hf O Hf Hf O Hf Hf O O O O O Mo O Pa Pa Mo Mo Mo O O O O O O O O O Mo O O O O O O Mo O O O", "tags": "1111101001001000110101010100110100111100100110101001001000011110010110111121112112111211121211222122111121221212211111122222212121221122221222221111111111111111111111111111111", "positions_angstrom": [[9.617, 3.307, 12.731], [9.121, 10.053, 12.617], [3.186, 9.164, 10.871], [7.534, 2.108, 15.871], [8.854, 4.602, 13.295], [1.683, 9.349, 6.158], [9.157, 6.902, 9.862], [3.358, 4.165, 8.754], [4.925, 0.256, 5.916], [9.104, 8.338, 10.67], [9.61, 0.079, 6.342], [5.833, 0.377, 8.382], [3.403, 1.929, 11.535], [0.012, 7.313, 9.034], [5.95, 8.423, 5.586], [5.747, 9.278, 8.652], [7.946, 2.215, 10.293], [2.719, 3.356, 11.513], [7.364, 8.308, 6.43], [5.777, 3.503, 12.172], [2.105, 6.207, 8.001], [0.6, 3.91, 12.642], [8.967, 1.576, 6.164], [3.618, 4.936, 18.158], [4.511, 8.769, 7.707], [5.64, 8.774, 10.152], [7.072, 8.589, 8.014], [4.584, 9.181, 6.113], [6.706, 3.127, 10.877], [5.09, 4.922, 11.858], [1.116, 0.447, 8.463], [4.74, 2.241, 12.416], [8.209, 4.13, 6.855], [3.106, 8.949, 5.435], [9.56, 7.361, 13.087], [2.649, 5.728, 12.527], [7.115, 6.27, 13.363], [7.143, 8.549, 12.386], [8.014, 2.541, 7.086], [8.266, 6.064, 8.755], [9.803, 8.663, 12.123], [0.682, 6.831, 7.63], [0.907, 7.991, 6.552], [0.894, 8.992, 12.113], [4.664, 8.907, 11.439], [1.533, 2.036, 8.448], [8.489, 1.348, 14.844], [8.243, 2.182, 8.658], [1.399, 5.154, 10.314], [2.145, 10.183, 7.47], [6.48, 2.259, 6.679], [1.877, 9.981, 11.308], [10.131, 0.107, 7.9], [10.202, 5.732, 6.974], [9.184, 2.691, 11.264], [7.892, 6.78, 6.261], [8.597, 5.654, 7.205], [3.987, 2.076, 7.488], [8.492, 9.428, 6.023], [8.874, 5.88, 11.113], [1.753, 4.579, 11.798], [3.738, 6.345, 10.179], [2.439, 0.775, 12.142], [5.31, 1.259, 7.12], [0.48, 10.253, 5.464], [3.674, 1.707, 9.955], [3.064, 2.584, 8.686], [1.107, 10.464, 9.989], [4.62, 7.543, 12.305], [2.675, 5.5, 9.321], [4.043, 6.14, 11.776], [8.596, 6.087, 12.716], [1.932, 10.376, 20.093], [10.107, 8.031, 16.004], [1.944, 9.351, 23.751], [5.388, 0.174, 20.066], [7.177, 9.492, 20.231], [7.166, 8.036, 21.723], [8.943, 9.351, 23.75], [3.75, 9.384, 20.284], [2.028, 6.655, 21.38], [3.695, 9.025, 25.564], [3.69, 8.004, 21.788], [2.704, 2.344, 19.275], [0.137, 0.272, 21.894], [1.94, 1.378, 23.55], [10.438, 4.437, 19.912], [0.403, 7.96, 21.334], [3.806, 5.445, 21.851], [5.444, 4.099, 23.75], [7.22, 0.257, 21.876], [8.944, 4.103, 23.753], [5.454, 6.892, 21.467], [7.269, 0.745, 13.838], [3.693, 1.332, 25.504], [0.192, 6.584, 25.514], [3.695, 10.464, 24.033], [8.713, 5.588, 19.949], [7.194, 6.583, 25.509], [1.945, 4.102, 23.748], [2.78, 7.487, 19.552], [3.841, 9.465, 18.094], [3.704, 0.223, 21.931], [5.442, 1.628, 21.447], [0.196, 3.773, 25.563], [7.14, 5.497, 21.939], [5.443, 7.878, 25.14], [0.193, 10.466, 24.034], [7.155, 4.215, 20.351], [7.192, 3.773, 25.565], [5.47, 8.173, 19.818], [0.193, 9.026, 25.563], [8.941, 1.379, 23.553], [5.489, 5.561, 19.871], [3.841, 4.184, 20.116], [5.373, 10.311, 15.464], [5.546, 3.012, 19.892], [8.982, 1.701, 21.383], [8.944, 6.929, 21.419], [8.943, 7.879, 25.14], [8.945, 6.63, 23.556], [3.695, 6.582, 25.512], [5.443, 2.627, 25.139], [5.441, 1.378, 23.553], [0.193, 1.332, 25.506], [1.993, 1.48, 21.4], [7.192, 9.024, 25.564], [0.162, 6.122, 18.379], [5.441, 6.626, 23.556], [2.27, 6.961, 16.572], [8.944, 2.627, 25.139], [1.943, 7.88, 25.144], [0.385, 2.715, 21.103], [7.214, 2.776, 21.785], [0.194, 5.218, 24.041], [5.445, 9.349, 23.748], [3.694, 5.216, 24.038], [7.194, 1.332, 25.51], [0.012, 9.545, 20.136], [7.194, 5.215, 24.038], [1.942, 6.63, 23.559], [1.944, 2.628, 25.136], [7.195, 10.466, 24.036], [3.693, 3.774, 25.564], [0.204, 5.238, 15.697], [0.671, 3.664, 18.011], [0.476, 9.157, 18.143], [5.418, 3.954, 16.003], [0.234, 9.75, 16.463], [8.856, 8.322, 19.91], [5.368, 2.059, 15.501], [4.102, 6.865, 17.916], [0.536, 6.536, 16.714], [7.217, 10.221, 12.296], [1.844, 2.398, 17.678], [9.363, 0.195, 15.585], [5.153, 1.284, 17.437], [3.627, 2.726, 21.599], [5.264, 10.198, 12.236], [5.492, 8.014, 16.881], [2.88, 2.563, 16.279], [4.842, 6.271, 14.988], [9.48, 2.186, 13.885], [0.77, 1.022, 17.394], [6.297, 5.394, 14.846], [1.919, 4.968, 20.212], [7.542, 0.654, 10.709], [8.793, 3.113, 19.828], [6.363, 3.622, 13.681], [8.908, 0.322, 19.932], [1.669, 9.775, 15.603], [5.417, 9.9, 17.249], [0.066, 5.494, 21.824], [6.979, 9.831, 18.059], [7.32, 5.791, 16.136]]}, "structure_after_r2SCAN": {"cell_angstrom": [10.5, 10.5, 31.0], "elements": "Si O O O O Si Si O O O Si O Si O O Si Si O Si Si O O O O O O O Si O O Si O O O O O O O Si O Si Si O O Si O Si O O O O Si O O O O Si O O O Si O O Si O O Si O O Si Si Si O O O O Hf O O Hf Hf O O O O O Hf O O O O O Hf O O O Hf O O O O O O Hf O O Hf Hf Hf O O O O O Hf O O Hf Hf Hf O O Hf O O Hf O O O O Hf Hf O O Hf O Hf O Hf Hf O Hf Hf O O O O O Mo O Pa Pa Mo Mo Mo O O O O O O O O O Mo O O O O O O Mo O O O", "tags": "1111101001001000110101010100110100111100100110101001001000011110010110111121112112111211121211222122111121221212211111122222212121221122221222221111111111111111111111111111111", "positions_angstrom": [[9.656, 3.357, 12.691], [9.184, 10.044, 12.569], [3.223, 9.154, 10.854], [7.752, 2.234, 15.829], [8.744, 4.555, 13.276], [1.683, 9.349, 6.158], [9.168, 6.877, 9.853], [3.358, 4.165, 8.754], [4.925, 0.256, 5.916], [9.043, 8.291, 10.674], [9.61, 0.079, 6.342], [5.833, 0.377, 8.382], [3.371, 1.91, 11.551], [0.012, 7.313, 9.034], [5.95, 8.423, 5.586], [5.747, 9.278, 8.652], [7.991, 2.195, 10.303], [2.586, 3.283, 11.593], [7.364, 8.308, 6.43], [5.765, 3.507, 12.148], [2.105, 6.207, 8.001], [0.539, 4.16, 12.664], [8.967, 1.576, 6.164], [3.819, 5.117, 17.926], [4.511, 8.769, 7.707], [5.68, 8.761, 10.148], [7.072, 8.589, 8.014], [4.584, 9.181, 6.113], [6.767, 3.105, 10.922], [5.089, 4.897, 11.723], [1.116, 0.447, 8.463], [4.727, 2.256, 12.379], [8.209, 4.13, 6.855], [3.106, 8.949, 5.435], [9.534, 7.317, 13.061], [2.733, 5.734, 12.513], [7.048, 6.238, 13.139], [7.166, 8.603, 12.573], [8.014, 2.541, 7.086], [8.266, 6.064, 8.755], [9.801, 8.622, 12.101], [0.682, 6.831, 7.63], [0.907, 7.991, 6.552], [0.905, 8.9, 12.049], [4.704, 8.922, 11.428], [1.533, 2.036, 8.448], [8.65, 1.437, 14.792], [8.243, 2.182, 8.658], [1.426, 5.164, 10.322], [2.145, 10.183, 7.47], [6.48, 2.259, 6.679], [1.888, 9.932, 11.293], [10.131, 0.107, 7.9], [10.202, 5.732, 6.974], [9.258, 2.703, 11.231], [7.892, 6.78, 6.261], [8.597, 5.654, 7.205], [3.987, 2.076, 7.488], [8.492, 9.428, 6.023], [8.971, 5.81, 11.077], [1.776, 4.624, 11.817], [3.742, 6.379, 10.139], [2.444, 0.717, 12.145], [5.31, 1.259, 7.12], [0.48, 10.253, 5.464], [3.655, 1.732, 9.968], [3.064, 2.584, 8.686], [1.122, 10.44, 9.979], [4.677, 7.546, 12.276], [2.675, 5.5, 9.321], [4.094, 6.156, 11.719], [8.583, 6.047, 12.647], [2.167, 10.543, 19.853], [10.34, 8.134, 15.771], [2.176, 9.524, 23.501], [5.613, 0.317, 19.824], [7.426, 9.658, 19.985], [7.389, 8.199, 21.459], [9.174, 9.524, 23.499], [3.968, 9.541, 20.058], [2.258, 6.804, 21.134], [3.926, 9.198, 25.313], [3.926, 8.172, 21.56], [2.954, 2.484, 18.985], [0.367, 0.43, 21.648], [2.172, 1.551, 23.299], [10.663, 4.59, 19.664], [0.649, 8.116, 21.076], [4.047, 5.608, 21.594], [5.675, 4.272, 23.499], [7.455, 0.431, 21.618], [9.176, 4.276, 23.503], [5.683, 7.055, 21.216], [7.42, 0.906, 13.773], [3.925, 1.505, 25.254], [0.424, 6.757, 25.264], [3.927, 10.637, 23.783], [8.942, 5.75, 19.699], [7.426, 6.756, 25.259], [2.176, 4.276, 23.498], [3.038, 7.608, 19.328], [4.036, 9.592, 17.871], [3.936, 0.393, 21.68], [5.666, 1.786, 21.203], [0.428, 3.946, 25.312], [7.361, 5.662, 21.678], [5.675, 8.052, 24.889], [0.424, 10.639, 23.784], [7.386, 4.364, 20.104], [7.424, 3.946, 25.314], [5.687, 8.325, 19.546], [0.424, 9.2, 25.312], [9.173, 1.552, 23.302], [5.697, 5.735, 19.592], [4.065, 4.349, 19.875], [5.566, 10.561, 15.376], [5.764, 3.174, 19.672], [9.214, 1.86, 21.139], [9.174, 7.087, 21.167], [9.174, 8.052, 24.89], [9.176, 6.803, 23.305], [3.927, 6.756, 25.261], [5.675, 2.8, 24.889], [5.673, 1.551, 23.303], [0.425, 1.506, 25.256], [2.216, 1.641, 21.177], [7.423, 9.197, 25.314], [0.398, 6.254, 18.132], [5.673, 6.799, 23.306], [2.521, 7.169, 16.422], [9.175, 2.801, 24.888], [2.174, 8.053, 24.893], [0.62, 2.869, 20.857], [7.443, 2.941, 21.537], [0.426, 5.391, 23.79], [5.676, 9.522, 23.497], [3.926, 5.39, 23.788], [7.426, 1.505, 25.26], [0.251, 9.706, 19.902], [7.426, 5.388, 23.787], [2.174, 6.803, 23.308], [2.175, 2.801, 24.885], [7.426, 10.639, 23.786], [3.925, 3.947, 25.313], [0.577, 5.342, 15.466], [0.908, 3.795, 17.758], [0.744, 9.33, 17.903], [5.944, 4.193, 16.144], [0.468, 9.848, 16.214], [9.1, 8.485, 19.667], [5.574, 2.306, 15.542], [4.385, 7.024, 17.718], [0.808, 6.667, 16.478], [7.264, 10.257, 12.343], [2.124, 2.585, 17.401], [9.499, 0.254, 15.506], [5.364, 1.483, 17.36], [3.837, 2.887, 21.339], [5.322, 10.23, 12.179], [5.792, 8.214, 16.7], [3.242, 2.818, 16.029], [4.998, 6.386, 15.105], [9.681, 2.222, 13.834], [1.127, 1.179, 17.066], [6.465, 5.541, 14.833], [2.139, 5.096, 19.991], [7.603, 0.642, 10.708], [9.028, 3.268, 19.593], [6.259, 3.696, 13.69], [9.158, 0.485, 19.687], [1.852, 9.894, 15.271], [5.65, 10.04, 17.116], [0.289, 5.656, 21.565], [7.254, 10.053, 17.851], [7.676, 6.196, 15.813]]}, "run_times": ["melt and quench of 2 cells with the learned potential PET-MAD, 64 runs (175 atoms): 2,319 to 5,600 s each on 4 vCPUs (AMD EPYC, Intel Xeon).", "r²SCAN relaxation, 127 runs (175 atoms): 278 to 2,631 s each on 16 vCPUs (AMD EPYC, Intel Xeon).", "HSE06 single point, 4 runs (175 atoms): 526 to 1,227 s each on 16 vCPUs (AMD EPYC, Intel Xeon)."]}